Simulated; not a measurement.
{"formula": "K2PdAs2", "space_group": "Cmcm", "property": "Seebeck coefficient against doping and temperature", "of": {"carriers": "electrons"}, "method": {"name": "Boltzmann equation at a constant relaxation time, on r²SCAN's bands with spin–orbit coupling and without rVV10", "program": "The DFT code and BoltzTraP2 26.3.1", "known_error": "In our tests on 18 doped crystals with gaps under 1 eV in r²SCAN, it missed 76 measured coefficients by 24 μV/K in the median, and nine in ten by under 100."}, "notes": ["BoltzTraP2 interpolated the bands from 410 k-points that symmetry leaves distinct, and misses further points near the edges by about 1 meV.", "Each mass is that of one parabolic band with as many electrons and the same conductivity or Seebeck coefficient. Those are of the electrons alone, and count the undoped crystal's own among them.", "While one sign of carrier conducts, the coefficient depends on how the relaxation time changes with energy, and not on its length. The second set of values has scattering in proportion to the density of states, which in doped crystals missed measurements by more, nearly always falling short, and sometimes had the wrong sign.", "Doping only moves the Fermi level in the static crystal's bands, which is crude at 10²¹ per cm³. Phonon drag and polarons are left out, and whether the crystal can be so doped or so heated isn't calculated."], "caution": "Some of these results are doubtful; see the notes after them.", "values": {"net_doping_per_cm3": [1e+18, 1e+19, 1e+20, 1e+21], "seebeck_coefficient_microvolt_per_K": {"300 K": [-672, -474, -278, -91], "600 K": [-687, -542, -344, -153], "900 K": [-2, -406, -384, -194]}, "seebeck_coefficient_with_scattering_by_density_of_states_microvolt_per_K": {"300 K": [-641, -444, -253, -81], "600 K": [-619, -518, -322, -131], "900 K": [262, -223, -362, -178]}, "seebeck_coefficient_by_axis_microvolt_per_K": {"a": {"300 K": [-676, -478, -281, -90], "600 K": [-737, -541, -343, -150], "900 K": [-634, -567, -382, -188]}, "b": {"300 K": [-658, -460, -266, -104], "600 K": [-749, -571, -375, -199], "900 K": [-425, -576, -437, -248]}, "c": {"300 K": [-644, -445, -250, -89], "600 K": [-277, -531, -341, -163], "900 K": [512, 224, -375, -216]}}, "conductivity_over_relaxation_time_1e18_per_ohm_m_s": {"300 K": [0.026, 0.25, 2.5, 23], "600 K": [0.023, 0.22, 2.2, 20], "900 K": [0.18, 0.26, 2.0, 19]}, "conductivity_over_relaxation_time_by_axis_1e18_per_ohm_m_s": {"a": {"300 K": [0.066, 0.66, 6.5, 60], "600 K": [0.06, 0.58, 5.8, 54], "900 K": [0.22, 0.59, 5.2, 49]}, "b": {"300 K": [0.0033, 0.033, 0.31, 2.6], "600 K": [0.0031, 0.03, 0.3, 3.0], "900 K": [0.018, 0.038, 0.33, 3.5]}, "c": {"300 K": [0.0075, 0.074, 0.7, 5.1], "600 K": [0.0078, 0.056, 0.55, 5.0], "900 K": [0.29, 0.16, 0.53, 5.0]}}, "undoped_seebeck_coefficient_microvolt_per_K": {"600 K": 107, "900 K": 71}, "undoped_seebeck_coefficient_with_scattering_by_density_of_states_microvolt_per_K": {"600 K": 387, "900 K": 316}, "undoped_seebeck_coefficient_by_axis_microvolt_per_K": {"a": {"600 K": -876, "900 K": -640}, "b": {"600 K": -369, "900 K": -372}, "c": {"600 K": 748, "900 K": 522}}, "undoped_conductivity_over_relaxation_time_1e18_per_ohm_m_s": {"600 K": 0.008, "900 K": 0.18}, "undoped_conductivity_over_relaxation_time_by_axis_1e18_per_ohm_m_s": {"a": {"600 K": 0.009, "900 K": 0.2}, "b": {"600 K": 0.00067, "900 K": 0.017}, "c": {"600 K": 0.014, "900 K": 0.33}}, "undoped_carriers_of_each_sign_per_cm3": {"600 K": 1.5e+17, "900 K": 3.7e+18}, "fermi_level_above_the_conduction_band_bottom_eV": {"300 K": [-0.14, -0.08, -0.02, 0.07], "600 K": [-0.33, -0.21, -0.09, 0.05], "900 K": [-0.43, -0.36, -0.18, 0.02]}, "conductivity_mass_in_electron_masses": {"300 K": [1.1, 1.1, 1.1, 1.3], "600 K": [1.3, 1.3, 1.3, 1.4], "900 K": [1.4, 1.4, 1.4, 1.5]}, "seebeck_mass_in_electron_masses": {"300 K": [4.0, 4.0, 3.9, 3.2], "600 K": [3.4, 3.4, 3.4, 3.1], "900 K": [3.1, 3.1, 3.1, 3.0]}, "highest_power_factor_over_relaxation_time_1e10_W_per_m_K2_s": {"300 K": 26, "600 K": 48, "900 K": 72}, "doping_at_that_power_factor_per_cm3": {"300 K": 4e+20, "600 K": 8e+20, "900 K": 1e+21}, "seebeck_coefficient_at_that_power_factor_microvolt_per_K": {"300 K": -172, "600 K": -168, "900 K": -194}, "gap_of_these_bands_eV": 0.85}, "structure": {"cell": {"a": 6.437, "b": 14.308, "c": 5.954}, "sites": [["K", "4c", 0, 0.2046, 0.25], ["K", "4c", 0, 0.5821, 0.25], ["Pd", "4a", 0, 0, 0], ["As", "8g", 0.1871, 0.8869, 0.25]], "relaxed_in": "r²SCAN+rVV10", "starting_structure": "a calculated one from the Materials Project"}, "ground_state": {"method": "r²SCAN+rVV10", "program": "dft", "energy_above_hull_meV_per_atom": 0, "magnetic_order": "none"}, "notes_on_the_results": {"notes": ["The undoped crystal's own electrons and holes change the coefficient by 10 μV/K or more up to 10¹⁸ per cm³ at 600 K and up to 10¹⁹ at 900 K, and the second set's often at heavier doping and lower temperature too. Those values hang on the gap, and on giving electrons and holes the same relaxation time. r²SCAN usually makes a gap too narrow. HSE06 gives these bands a gap of 1.53 eV.", "The bands have a gap of 0.85 eV, against a gap of 0.85 eV without spin–orbit coupling.", "Within 0.3 eV of their bottom, the conduction bands have minima at a point near k = (0.53, 0, 0.32) (4 valleys) and at a point near k = (0.5, 0.03, 0.02) (2 valleys, 0.12 eV higher). Here k is in the reciprocal axes of the conventional cell. Valleys with a barrier of under 15 meV between them count as one.", "The undoped values hang on the gap, and the coefficient above all on the assumption that electrons and holes have the same relaxation time. At 300 K the gap is too wide for the sums to give them.", "The values without an axis are for grains of all orientations side by side. It can conduct under 5% as well along b as it does at best, so the coefficient there is of little use, and a few carriers of the other sign can set it.", "The highest power factor is sought among the dopings of 10¹⁷ to 10²¹ per cm³ that give the coefficient the carriers' own sign, and leave the Fermi level within 0.5 eV of the gap. At 900 K it is still rising at one of those limits.", "The remaining notes are on the crystal's structure and ground state.", "At its size, the gap in r²SCAN+rVV10 is typically 20 to 40% too narrow, by our tests, and can be under half the real one."]}, "run_times": {"this_property": ["r²SCAN single point, 2 runs (10 atoms): 6 s (36 k-points) and 15 s (160 k-points) on 4 vCPUs (AMD EPYC).", "r²SCAN single point with band energies (10 atoms, 96 k-points, bands at 98 k-points): 11 s on 16 vCPUs (AMD EPYC).", "r²SCAN single point with band energies, 2 runs (10 atoms, 96 k-points): 17 s (bands at 36 k-points) and 18 s (bands at 24 k-points) on 4 vCPUs (AMD EPYC).", "r²SCAN+SOC single point with band energies, 3 runs (10 atoms, 80 k-points): from 26 s (bands at 36 k-points) to 55 s (bands at 253 k-points) on 16 vCPUs, summing to 2.0 min.", "BoltzTraP2, band interpolation and Boltzmann transport (10 atoms, 8 bands, 410 irreducible k-points): 4 s on 4 vCPUs (AMD EPYC).", "BoltzTraP2, band interpolation and search for valleys (10 atoms, 8 bands, 410 irreducible k-points): 3 s on 4 vCPUs (AMD EPYC).", "Together these used 40 vCPU-minutes."]}}